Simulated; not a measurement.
{"formula": "Ag2Cu2AsO6", "space_group": "C2/m", "property": "electric field gradients and quadrupole couplings", "method": {"name": "r²SCAN+U (U = 3 eV on Cu)", "program": "dft", "known_error": "In our tests on 74 crystals, none a known magnet or with a U, 83 quadrupole couplings lay typically 10% from the measured ones, but small ones can be far off, and in four salts with nearly degenerate d orbitals Fe's Mössbauer splittings were mostly 1.6 to 3 times too large."}, "notes": ["The gradients are for atoms at rest. Vzz is the tensor's principal value of largest size. A coupling is the size of eQVzz/h, for the isotope's tabulated quadrupole moment Q (Stone, IAEA, INDC(NDS)-0833, 2021). A site's number counts its element's sites in the structure's order.", "The gradients are those of the magnetic state, whose order, uneven filling of the orbitals or slight distortion can give a site a gradient or an asymmetry that the structure's symmetry forbids. Where it makes a site's atoms differ, the largest is given. An NQR line leaves out the hyperfine field of that order, which would split it.", "The remaining notes are on the crystal's structure and ground state.", "r²SCAN+U can choose the wrong magnetic order, or give one to a crystal that really has none."], "caution": "Some of these results are doubtful; see the notes after them.", "values": {"sites": {"Ag": {"Vzz_1e21_V_per_m2": -11.2, "asymmetry": 0.39}, "Cu": {"Vzz_1e21_V_per_m2": -15.0, "asymmetry": 0.17, "Vzz_axis": "at 82° to its shortest bond (to O)", "isotope": "63Cu", "quadrupole_coupling_size_MHz": 80.0, "highest_NQR_line_MHz": 40.2}, "As": {"Vzz_1e21_V_per_m2": 1.5, "asymmetry": 0.66, "isotope": "75As", "quadrupole_coupling_size_MHz": 11.3, "highest_NQR_line_MHz": 6.05}, "O1": {"Vzz_1e21_V_per_m2": 6.52, "asymmetry": 0.21, "isotope": "17O", "quadrupole_coupling_size_MHz": 4.03, "highest_NQR_line_MHz": 1.2}, "O2": {"Vzz_1e21_V_per_m2": 6.69, "asymmetry": 0.99, "isotope": "17O", "quadrupole_coupling_size_MHz": 4.14, "highest_NQR_line_MHz": 1.1}}}, "structure": {"cell": {"a": 5.343, "b": 8.609, "c": 5.858, "beta": 100.51}, "sites": [["Ag", "4g", 0, 0.1645, 0], ["Cu", "4h", 0, 0.3339, 0.5], ["As", "2c", 0, 0, 0.5], ["O", "4i", 0.2736, 0, 0.3449], ["O", "8j", 0.1575, 0.1567, 0.6893]], "relaxed_in": "r²SCAN+U (U = 3 eV on Cu)", "starting_structure": "a calculated one from the Alexandria database"}, "ground_state": {"method": "r²SCAN+U", "program": "dft", "energy_above_hull_meV_per_atom": 59, "magnetic_order": "antiferromagnetic"}, "notes_on_the_results": {"notes": ["By Löwdin's projections, Cu's d orbitals hold 9.27 electrons, and dxy + dx²−y² − (dxz + dyz)/2 − dz² is −0.57, with z along the axis of Vzz. These counts move charge from anions to cations, so they compare only between sites with like neighbours, and to about 0.03 electron. A positive imbalance makes Vzz more positive, but uneven p orbitals, which aren't counted, often outweigh it.", "At Ag, As, O1 and O2, a coarser mesh of k-points may change the gradient by up to a quarter, or by 0.04 × 10²¹ V/m² where it is small.", "Where the asymmetry is near 1, Vzz's sign and axis say little.", "The remaining notes are on the crystal's structure and ground state.", "The electrons with a U may settle in several states, and this is the lowest that a search found in this cell.", "The ground state's Fermi level lies about 0.3 eV below a gap of about 1.2 eV, with 2 holes between them for every 22 atoms.", "The crystal comes out as a metal with its U, which suits insulators: a U favours moments, and an order of charges or orbitals that would open a gap can be missed."]}, "run_times": {"this_property": ["r²SCAN+U single point with electric field gradients, 2 runs (22 atoms, spin-polarised): 57 s (336 k-points) and 1.9 min (672 k-points) on 16 vCPUs (AMD EPYC).", "r²SCAN+U single point (22 atoms, 336 k-points, spin-polarised): 73 s on 16 vCPUs (AMD EPYC).", "Together these used 66 vCPU-minutes."]}}